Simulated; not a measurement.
{"formula": "Bi2(SO4)3", "space_group": "P2_1/c", "property": "effective masses", "method": {"name": "r²SCAN without spin–orbit coupling or phonons, as the bare bands' conductivity masses, averaged over each edge's carriers at 300 K", "program": "The DFT code and BoltzTraP2 26.3.1"}, "notes": ["A carrier's mass is the harmonic mean over directions.", "The distance to the next band is the least at one k-point, among the states within 0.1 eV of the edge.", "Spin–orbit coupling on its heavy atoms can change the masses markedly.", "Coordinates of k are in the reciprocal axes of the conventional cell.", "The remaining notes are on the crystal's structure and ground state.", "With spin–orbit coupling a gap in r²SCAN is usually too narrow, so it needn't be nearer the real one than the gap without."], "caution": "Some of these results are doubtful; see the notes after them.", "structure": {"cell": {"a": 8.814, "b": 9.433, "c": 14.483, "beta": 121.83}, "sites": [["Bi", "4e", 0.155, 0.0406, 0.3829], ["Bi", "4e", 0.3519, 0.0274, 0.1176], ["S", "4e", 0.0527, 0.7596, 0.5083], ["S", "4e", 0.2457, 0.1057, 0.8389], ["S", "4e", 0.4763, 0.6352, 0.8696], ["O", "4e", 0.0229, 0.6201, 0.9352], ["O", "4e", 0.0279, 0.6919, 0.0972], ["O", "4e", 0.0751, 0.1459, 0.0549], ["O", "4e", 0.1032, -0.0023, 0.7914], ["O", "4e", 0.1712, 0.2519, 0.2996], ["O", "4e", 0.2366, 0.7052, 0.5575], ["O", "4e", 0.4016, 0.6406, 0.9394], ["O", "4e", 0.3389, 0.0997, 0.959], ["O", "4e", 0.3771, 0.078, 0.8063], ["O", "4e", 0.3319, 0.095, 0.5663], ["O", "4e", 0.3731, -0.0249, 0.2843], ["O", "4e", 0.4594, 0.7721, 0.8155]], "relaxed_in": "r²SCAN", "starting_structure": "a calculated one from the Materials Project"}, "values": {"electron_mass_mₑ": 2.2, "electron_masses_by_direction_mₑ": {"at 2° from [10−1]": 1.4, "along b": 2.5, "at 24° from the normal to the bc plane": 3.8}, "electron_density_of_states_mass_mₑ": 2.2, "effective_density_of_conduction_states_at_300_K_per_cm3": 8.1e+19, "conduction_bottom_at": "Γ", "distance_to_the_next_conduction_band_eV": 0.01, "hole_mass_mₑ": 5.0, "hole_masses_by_direction_mₑ": {"along b": 3.2, "at 15° from the normal to the bc plane": 4.5, "at 15° from c": 14}, "hole_density_of_states_mass_mₑ": 4.6, "effective_density_of_valence_states_at_300_K_per_cm3": 2.4e+20, "valence_top_at": "zone-boundary point k = (0.5, 0, 0)", "distance_to_the_next_valence_band_eV": 0.0}, "ground_state": {"method": "r²SCAN", "program": "dft", "energy_above_hull_meV_per_atom": 20, "magnetic_order": "none"}, "notes_on_the_results": {"notes": ["The remaining notes are on the crystal's structure and ground state.", "The crystal's relaxation moved far from the starting structure.", "The crystal lies 20 meV per atom above another structure of this formula, one from the Materials Project in space group C2/c.", "The ground state's band edges weren't searched for again with spin–orbit coupling, so its gap with that may be too wide.", "Without spin–orbit coupling, a wide gap in r²SCAN of an oxide of Bi is typically within about 10% of the measured edge of absorption."], "on_the_method": {"known_error": "We have no test on bands as narrow as its holes', whose masses depend strongly on the functional, and whose real carriers often hop as small polarons."}}, "run_times": {"this_property": ["r²SCAN single point with band energies, 5 runs (68 atoms, 12 k-points): from 36 s (bands at 22 k-points) to 5.0 min (bands at 320 k-points) on 16 vCPUs (Intel Xeon), summing to 16 min.", "BoltzTraP2, band interpolation and Boltzmann transport (68 atoms, 18 bands, 404 irreducible k-points): 4 s on 4 vCPUs (Intel Xeon).", "Together these used 4.3 vCPU-hours."]}}